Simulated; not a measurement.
{"formula": "MgO", "space_group": "Fm-3m", "property": "refractive index and optical absorption", "method": {"name": "r²SCAN by independent particles, moved to HSE06's gap, without excitons, local fields, phonons or spin–orbit coupling", "program": "dft", "known_error": "In our tests on 54 crystals with direct gaps over 1.2 eV, it missed the refractive index measured below the gap by 3% on average, while Abbe numbers were about a quarter too high, and absorption near the edge was often only half the measured."}, "notes": ["The onsets rest on HSE06's gap, which is too narrow in such oxides, and leave out excitons, which lower a real edge and so take back some of that error: little of it in MgO, and more than all of it in cubic Li₂O.", "The remaining notes are on the crystal's structure and ground state.", "The gap in r²SCAN is typically 20 to 30% too narrow, by our tests."], "caution": "The crystal's structure or ground state is in some doubt; see the notes after the results.", "values": {"refractive_index_at_long_wavelengths": 1.68, "electronic_permittivity": 2.84, "refractive_index_at_589_nm": 1.7, "abbe_number": 68, "onset_of_direct_absorption_at_1_per_μm_eV": 6.54, "onset_above_band_gap_eV": 0.0, "onset_of_direct_absorption_at_10_per_μm_eV": 7.06, "direct_absorption_at_589_nm_per_μm": 0, "efficiency_of_an_ideal_solar_cell_0.5_μm_thick_by_direct_absorption_percent": 0.0}, "measured": ["The measured electronic permittivity is 2.95, at 295 K, by infrared reflectance, on a single crystal (Sun et al., arXiv:0704.2267, 2007).", "The measured refractive index is 1.735, for visible light (quoted by Fleischer et al., U.S. Geological Survey Bulletin 1627, 1984).", "An index that is measured with visible or near-infrared light lies above its long-wavelength limit, and the more so the nearer the light is to the gap.", "Measured: electronic permittivity 2.94 (rocksalt).", "Measured: electronic permittivity 2.95 (rocksalt, single crystal, 295 K, infrared reflectance).", "Measured: electronic permittivity 3 (from n squared).", "Measured: refractive index 1.74 (periclase, visible light).", "Measured: refractive index 1.74 (mean index).", "Measured: refractive index 1.73 (at 589 nm)."], "structure": {"cell": {"a": 4.204}, "sites": [["Mg", "4a", 0, 0, 0], ["O", "4b", 0.5, 0.5, 0.5]], "relaxed_in": "r²SCAN", "starting_structure": "a measured one from the Crystallography Open Database"}, "ground_state": {"method": "r²SCAN", "program": "dft", "energy_above_hull_meV_per_atom": 0, "magnetic_order": "none"}, "notes_on_the_results": {"notes": ["Every transition is moved up by 0.86 eV, which makes the least direct gap 6.54 eV, as in HSE06. That is also its band gap.", "The transition across r²SCAN's least direct gap, at Γ, is allowed: its Kane energy 2|p|²/m is 12 eV, as a mean over polarisations. That is summed over the 3 transitions within about 0.03 eV of the lowest.", "Up to 14 eV, the mean ε₂, smoothed, has peaks of 3.3 at 10.6 eV and 5.4 at 12.9 eV.", "The remaining notes are on the crystal's structure and ground state.", "Learned potentials relaxed some other structures of this formula and put them higher, and DFT didn't calculate them, so one may still be lower."]}, "run_times": {"this_property": ["HSE06 single point (2 atoms, 7×7×7 k-mesh): 2 s on 16 vCPUs (Intel Xeon).", "r²SCAN single point with independent-particle optics, 2 runs (2 atoms, 10×10×10 k-mesh): 2 s (6 empty bands) and 2 s (1 k-point for the optics, 5 empty bands) on 4 vCPUs (Intel Xeon).", "Together these used 48 vCPU-seconds."]}}